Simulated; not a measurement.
{"formula": "MnFe", "space_group": "P4/nmm", "property": "relaxed structure and formation energy", "method": {"name": "r²SCAN", "program": "dft", "known_error": "On magnetic metals in our tests, it missed measured formation enthalpies by 0.08 eV per atom and volumes by 2% on average. Its competing phases and elements may have used any of our builds. Put on one zero, their energies agreed within 0.13 meV per atom in nine of ten, but about one magnetic run in fifty ended in another state."}, "notes": ["A learned potential took the relaxation's first steps, and DFT finished it. No distortion of lower symmetry was looked for, except any that an order of spins or orbitals brings, so the crystal may be unstable against one.", "The hull is built from a list of measured and predicted phases of these elements, in the same method. Most of those were relaxed by a learned potential and then loosely by DFT, which in a few left the potential's cell as it was.", "In our tests the cohesive energies of 22 transition metals missed by 0.4 eV per atom on average, and a compound carries its elements' errors in proportion.", "The states at the Fermi level are averaged over about 0.1 eV.", "The formation energy is relative to antiferromagnetic δ-Mn (lower in r²SCAN than its usual form) and ferromagnetic bcc Fe.", "r²SCAN puts the magnetic metals Cr, Fe and Co too low in energy beside many of their compounds, so one that has been made can seem unstable, most of all where that element is among its competing phases. In our tests, the formation energies of CoSb, Co₂P, Zr₂Co, HfCo₂, FeGe, FeSi and Cr₃Si lay about 0.1 to 0.2 eV per atom above measured ones, but those of Pt's alloys with Cr or Fe (CrPt₃, FePt, FePt₃ and Fe₃Pt) lay about as far below.", "r²SCAN can give a metal moments that are too large, or that the real one lacks, and can choose the wrong order.", "r²SCAN's large moments on Mn made several metals' volumes over 5% too large in our tests."], "structure": {"origin_choice": 2, "cell": {"a": 2.69, "c": 7.257}, "sites": [["Mn", "2c", 0.25, 0.25, 0.1312], ["Fe", "2c", 0.25, 0.25, 0.6197]], "relaxed_in": "r²SCAN", "before_relaxation": {"source": "a calculated one from the Alexandria database", "space_group": "P4/nmm", "origin_choice": 2, "cell": {"a": 2.469, "c": 7.227}, "sites": [["Mn", "2c", 0.25, 0.25, 0.1298], ["Fe", "2c", 0.25, 0.25, 0.6286]]}}, "values": {"formation_energy_eV_per_atom": 0.082, "energy_above_hull_meV_per_atom": 82, "cohesive_energy_eV_per_atom": 3.87, "band_gap_eV": 0.0, "states_at_fermi_level_per_eV_per_atom": 0.58, "unenhanced_sommerfeld_coefficient_mJ_per_K2_per_mol_of_atoms": 1.37, "density_g_per_cm3": 7.01, "volume_Å3_per_atom": 13.13, "magnetic_order": "antiferromagnetic", "kind_of_order_is_decided_in_this_method": true, "net_moment_μB_per_formula_unit": 0.0, "dimensions_of_bonding": 3, "is_polar": false, "nearest_neighbours_Å": {"Fe–Fe": 2.58, "Mn–Fe": 2.62}, "neighbours": {"Mn": "4 Fe at 2.62 Å and 8 Mn at 2.69 Å [cuboctahedron]", "Fe": "8 Fe (4 at 2.58 and 4 at 2.69 Å) and 4 Mn at 2.62 Å [cuboctahedron]"}, "lowest_mixture_of_other_formulas": [{"formula": "Fe", "share_of_atoms": 0.5}, {"formula": "Mn", "share_of_atoms": 0.5}], "energy_above_that_mixture_meV_per_atom": 82}, "notes_on_the_results": {"notes": ["Another structure of this formula, one from the Materials Project in space group P4/mmm, lies 32 meV per atom above the crystal."]}, "run_times": {"relaxation_and_ground_state": ["The learned potential PET-OMat, first guess at the structure, which DFT may not use (4 atoms): 7 s on 4 vCPUs (AMD EPYC).", "r²SCAN single point, 30 runs (spin-polarised): from 8 s (4 atoms, 196 k-points) to 31 s (8 atoms, 900 k-points) on 4 vCPUs (Intel Xeon), summing to 8.1 min.", "r²SCAN single point, 4 runs (8 atoms, spin-polarised, light settings): from 9 s to 12 s (both of those: 486 k-points) on 16 vCPUs (Intel Xeon), summing to 41 s.", "r²SCAN relaxation, 2 runs (4 atoms, spin-polarised): 19 s (726 k-points, 4 steps) and 54 s (864 k-points, 11 steps) on 4 vCPUs (Intel Xeon).", "r²SCAN relaxation, 5 runs (spin-polarised): from 8 s (8 atoms, 392 k-points, 2 steps) to 27 s (4 atoms, 3,888 k-points, 7 steps) on 16 vCPUs (Intel Xeon), summing to 86 s.", "r²SCAN single point, 2 runs (8 atoms, spin-polarised, light settings): 1.9 min (400 k-points) and 2.1 min (512 k-points) on 4 vCPUs (Intel Xeon).", "r²SCAN single point with band energies (8 atoms, 900 k-points, bands at 213 k-points, spin-polarised): 27 s on 16 vCPUs (Intel Xeon).", "Together these used 95 vCPU-minutes."]}}